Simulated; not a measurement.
{"material": "amorphous Sr₅₀Zr₅₀ oxide", "nominal_atomic_percent": {"O": 60.0, "Sr": 20.0, "Zr": 20.0}, "how_its_cells_were_made": "The learned potential PET-MAD-S 1.6 cooled 6 melts of about 100 atoms (starting temperature 3900 to 4300 K) at 86 to 280 K/ps, with its pressure corrected to DFT's, to 45% of their starting temperature, and then to 300 K in a few ps. VASP, in r²SCAN+rVV10 without spin, then relaxed each glass's atoms and volume at 0 K. Springs kept the hot anions from pairing. So fast a quench leaves more disorder than a real glass has, and the composition may really crystallise or unmix.", "cell": "Number 2 of 6. One cell's values scatter about the glass's.", "atoms_in_the_cell": {"O": 60, "Sr": 20, "Zr": 20}, "structure": {"method": "A learned potential's quench, last relaxed in r²SCAN+rVV10 by our DFT code.", "cubic_cell_side_angstrom": 11.576, "positions_angstrom": {"O": [[8.62, 10.32, 2.55], [5.19, 1.56, 6.87], [7.99, 10.9, 5.95], [1.51, 8.7, 10.56], [10.91, 7.69, 6.73], [1.76, 7.81, 7.81], [9.75, 5.26, 7.95], [3.4, 6.4, 10.65], [11.2, 10.75, 7.78], [3.15, 8.62, 4.73], [0.6, 5.61, 10.23], [6.67, 8.6, 3.55], [1.12, 6.57, 4.22], [9.31, 8.7, 0.41], [0.45, 8.05, 1.4], [2.25, 6.11, 1.64], [8.23, 2.03, 0.0], [5.26, 10.71, 5.43], [6.26, 0.82, 10.08], [3.57, 3.5, 2.82], [3.54, 2.24, 11.08], [1.0, 9.66, 3.25], [9.9, 1.48, 3.34], [10.93, 2.25, 7.56], [9.32, 7.93, 3.09], [9.08, 5.16, 11.2], [4.93, 3.13, 9.11], [4.39, 9.31, 8.78], [11.22, 3.67, 4.85], [6.3, 9.95, 1.0], [7.62, 3.13, 2.63], [6.22, 5.26, 2.68], [5.02, 7.5, 6.54], [8.32, 7.89, 5.76], [8.53, 10.74, 9.51], [1.19, 2.36, 1.6], [8.19, 2.25, 5.73], [2.71, 10.48, 7.06], [7.4, 6.83, 0.84], [5.91, 1.3, 3.94], [6.29, 4.39, 0.01], [5.34, 2.07, 1.38], [10.35, 10.05, 4.49], [10.35, 7.73, 9.53], [5.47, 4.01, 5.09], [3.45, 8.55, 1.71], [1.87, 2.14, 8.29], [3.04, 0.32, 2.48], [7.44, 7.78, 9.55], [1.8, 11.21, 9.76], [11.19, 10.97, 1.18], [3.85, 5.17, 7.79], [6.63, 4.84, 7.38], [9.82, 4.44, 2.32], [0.92, 4.95, 7.4], [8.56, 4.81, 5.16], [10.58, 1.19, 10.13], [2.91, 3.34, 5.98], [1.01, 1.14, 5.55], [8.35, 2.66, 8.59]], "Sr": [[10.28, 6.45, 4.81], [10.51, 1.79, 0.95], [3.39, 1.05, 5.2], [9.02, 8.95, 7.78], [2.7, 6.21, 6.06], [1.07, 4.44, 2.91], [4.72, 6.37, 1.09], [5.36, 6.66, 8.8], [10.09, 0.62, 5.86], [0.6, 0.53, 3.3], [3.87, 0.86, 8.87], [1.99, 10.33, 0.73], [6.58, 6.36, 4.99], [0.76, 9.44, 5.85], [4.76, 10.09, 2.99], [7.39, 0.74, 1.94], [10.72, 10.01, 10.5], [2.61, 4.21, 9.53], [10.41, 3.8, 9.7], [6.35, 9.92, 10.2]], "Zr": [[5.61, 3.4, 3.23], [3.2, 2.05, 1.49], [8.34, 1.12, 9.81], [8.39, 4.06, 7.06], [7.64, 8.67, 1.74], [8.37, 9.39, 4.55], [1.61, 6.86, 11.41], [5.64, 2.62, 10.94], [9.33, 3.3, 3.91], [1.95, 7.87, 2.93], [6.64, 0.85, 5.7], [7.87, 4.78, 1.28], [10.65, 9.37, 2.38], [0.38, 0.8, 8.65], [4.87, 3.7, 7.05], [11.52, 6.58, 8.18], [0.93, 3.07, 6.44], [8.84, 7.11, 10.75], [4.25, 9.27, 6.3], [2.4, 9.39, 8.86]]}}, "density": {"method": "The volume that VASP's r²SCAN+rVV10 gave after the learned potential's quench.", "known_error": "It was 4% from the measured density (root mean square) in 45 oxide glasses and dense films.", "g_per_cm3": 4.86}, "thermal_conductivity": {"method": "Calculated by the harmonic theory of Allen and Feldman, in r²SCAN+rVV10 without spin, by our plane-wave PAW DFT code. That relaxed the cell's atoms again at its volume, to 0.003 eV/Å, and found its force constants by perturbation theory, at 500 eV and Γ. They were interpolated to 4×4×4 wavevectors, with the long-ranged forces of the Born charges. A mode's diffusivity sums its couplings to the others by the heat flux, and we gave that sum's delta function a Gaussian's standard deviation of 0.92 meV, which is four spacings of the lower half of the modes. The modes have Bose–Einstein statistics, and the structure is frozen at every temperature. Anharmonicity, the long free paths of sound waves, any electrons' heat and a film's interfaces are left out.", "known_error": "It usually reads low, and it failed its check on films. For about 55 bulk oxide glasses at room temperature, it gave a median 0.8 of the measured value, and 0.65 to 1.1 for eight in ten. About a quarter of those were measured as diffusivities, which we multiplied by our own heat capacities. For 19 oxide and nitride films the median was 0.8 too, but that range was 0.5 to 1.6, and it predicted the changes between one laboratory's films no better than assuming none. In–Zn and In–Ga–Zn oxides read 0.45 to 0.75, and no oxide of Hf or Zr could be checked. Other temperatures are nearly unchecked, and the cold values can be much lower still, as Si₃N₄'s was at 100 K.", "at_300_k_w_per_m_k": 0.731, "along_x_y_and_z_at_300_k_w_per_m_k": [0.719, 0.705, 0.77], "by_temperature_w_per_m_k": {"100 K": 0.417, "150 K": 0.547, "200 K": 0.634, "250 K": 0.692, "300 K": 0.731, "400 K": 0.778, "500 K": 0.804, "600 K": 0.819}}, "dielectric_response": {"method": "Perturbation theory in r²SCAN+rVV10 by our DFT code, on a shifted 2×2×2 mesh, with the ions' part from the harmonic modes at Γ. One soft mode can dominate that part in a cell.", "known_error": "These weren't themselves checked against measurements. In 356 oxide cells both constants were a median 2% above those of a method in VASP, whose static constant erred by about 25% against measured oxides. That one was 1.6 to 1.8 times too high for five of nine films with much La or Zr, and only 0.4 to 0.6 of the four highest measured constants, those of Nb₂O₅, SrTa₂O₆, LaLuO₃ and a bismuth borate.", "electronic_dielectric_constant": 3.75, "static_dielectric_constant": 16.2, "mean_born_charges_e": {"O": -2.37, "Sr": 2.5, "Zr": 4.59}}, "notes_on_the_results": {"remarks": ["1 of the 6 melts showed Bragg peaks at first, and ended amorphous only when cooled again, faster."]}, "run_times": ["r²SCAN+rVV10 relaxation, perturbation theory with a field and Allen–Feldman sums in our DFT code (100 atoms): 786 s on 16 vCPUs (AMD EPYC)."]}